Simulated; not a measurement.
{"formula": "YCuZnP2", "space_group": "P3m1", "property": "lattice thermal conductivity", "of": {"temperature_K": 300}, "method": {"name": "the phonons' Boltzmann equation with three-phonon, four-phonon and isotope scattering, and wave-like tunnelling between branches, on forces from r²SCAN", "program": "The DFT code, phono3py 4.13 and FourPhonon 1.3, with our own scripts for the force constants", "known_error": "In our test of r²SCAN near 300 K on 44 crystals that are bonded in three dimensions, it lay typically 13% above single crystals' measured values and 50% above polycrystals', and one in ten was off by a factor of 2."}, "notes": ["The crystal is taken as perfectly ordered, and any mixing of its elements on one kind of site, as in a solid solution, would usually lower the conductivity, and greatly if their masses differ widely.", "The conductivity is a mean over directions, for the perfect lattice as it is at 0 K, whether or not that survives to this temperature.", "The force constants were fitted to the forces in 166 randomly displaced supercells, with Born charges found by perturbation theory with r²SCAN.", "The strongest bonds set the cubic forces' share, which says little of a loosely held atom.", "The carriers' medians are weighted by the heat that each mode carries, and that of the free path needn't be the product of the other two. These medians follow whichever modes still carry the heat, so more scattering can raise them.", "The carriers' speed along a direction is only its part that way, and the figures that name no direction are of the mean.", "Branches are counted from the lowest at each wavevector.", "The phonons' mesh has 2,601 wavevectors, and a listed mode's share of the heat is that of all its equivalent wavevectors together. The modes nearest Γ also stand for the longer waves that the mesh misses, so their shares, and those of the lowest frequencies, depend on the mesh. The four-phonon rates are sampled at random, so the lifetime and share of a mode that is scattered mostly that way can be far off.", "Tunnelling between branches is in the conductivity, and is left out of the shares of the heat and of the medians.", "The grains' walls are taken to scatter every phonon. The values by axis within one grain include tunnelling.", "An element's sites are numbered in the order in which the structure lists them.", "Wavevectors q are in the reciprocal axes of the conventional cell."], "caution": "The crystal's structure or ground state is in some doubt; see the notes after the results.", "values": {"conductivity_W_per_m_K": 5.8, "conductivity_by_axis_W_per_m_K": {"a": 7.2, "b": 7.2, "c": 3.0}, "isotopically_pure_conductivity_W_per_m_K": 5.9, "conductivity_in_100_nm_grains_W_per_m_K": 3.9, "conductivity_by_axis_within_one_100_nm_grain_W_per_m_K": {"a": 4.9, "b": 4.9, "c": 1.9}, "frequency_below_which_heat_is_carried_in_100_nm_grains_cm-1": {"50%": 73, "90%": 152}, "percent_of_heat_by_the_lowest_three_branches_in_100_nm_grains": 78, "lattice_thermal_diffusivity_mm2_per_s": 2.7, "isochoric_heat_capacity_MJ_per_m3_K": 2.15, "heat_carriers": {"median_free_path_nm": 43, "median_speed_km_per_s": 2.7, "median_lifetime_ps": 14, "percent_of_heat_capacity_that_carries_half_the_heat": 1.3}, "heat_carriers_along_the_best_direction": {"median_speed_km_per_s": 2.1, "median_lifetime_ps": 13, "percent_of_heat_capacity_that_carries_half_the_heat": 0.94}, "heat_carriers_along_the_worst_direction": {"median_speed_km_per_s": 2.1, "median_lifetime_ps": 17, "percent_of_heat_capacity_that_carries_half_the_heat": 0.32}, "frequency_below_which_heat_is_carried_cm-1": {"50%": 65, "90%": 115}, "percent_of_heat_by_frequency_cm-1": {"0 to 20": 2, "20 to 40": 19, "40 to 60": 22, "60 to 80": 25, "80 to 100": 15, "100 to 120": 7, "120 to 140": 1, "140 to 160": 2, "160 to 180": 2, "over 180": 4}, "percent_of_heat_by_branch": {"1": 25, "2": 32, "3": 27, "4": 4, "5": 3, "6": 0, "7 to 15": 9}, "modes_that_carry_the_most_heat": [{"branch": 3, "at": "q = (1/17, 0, 0)", "equivalent_wavevectors": 6, "frequency_cm-1": 34, "speed_km_per_s": 5.9, "lifetime_ps": 41, "percent_of_heat": 4.9}, {"branch": 2, "at": "q = (1/17, 0, 0)", "equivalent_wavevectors": 6, "frequency_cm-1": 21, "speed_km_per_s": 3.6, "lifetime_ps": 67, "percent_of_heat": 2.9}, {"branch": 3, "at": "q = (1/17, 1/17, 1/9)", "equivalent_wavevectors": 12, "frequency_cm-1": 62, "speed_km_per_s": 5.1, "lifetime_ps": 18, "percent_of_heat": 2.2}, {"branch": 3, "at": "q = (1/17, 1/17, 0)", "equivalent_wavevectors": 6, "frequency_cm-1": 58, "speed_km_per_s": 5.4, "lifetime_ps": 25, "percent_of_heat": 1.9}, {"branch": 3, "at": "q = (0, 1/17, 1/9)", "equivalent_wavevectors": 6, "frequency_cm-1": 42, "speed_km_per_s": 5.0, "lifetime_ps": 25, "percent_of_heat": 1.9}, {"branch": 3, "at": "q = (1/17, 0, 1/9)", "equivalent_wavevectors": 6, "frequency_cm-1": 44, "speed_km_per_s": 5.1, "lifetime_ps": 22, "percent_of_heat": 1.7}, {"branch": 1, "at": "q = (1/17, 0, 0)", "equivalent_wavevectors": 6, "frequency_cm-1": 15, "speed_km_per_s": 2.8, "lifetime_ps": 62, "percent_of_heat": 1.6}, {"branch": 3, "at": "q = (2/17, 0, 0)", "equivalent_wavevectors": 6, "frequency_cm-1": 67, "speed_km_per_s": 5.3, "lifetime_ps": 21, "percent_of_heat": 1.4}], "heat_capacity_weighted_anharmonic_linewidth_percent_of_frequency": 1.6, "cubic_forces_at_classical_thermal_displacements_percent_of_harmonic": 20, "four_phonon_percent_of_heat_carrying_phonons_scattering": 23, "tunnelling_percent_of_conductivity": 2}, "structure": {"cell": {"a": 3.954, "c": 6.54}, "sites": [["Y", "1a", 0, 0, 0], ["Cu", "1b", "1/3", "2/3", 0.3443], ["Zn", "1c", "2/3", "1/3", 0.6078], ["P", "1b", "1/3", "2/3", 0.7277], ["P", "1c", "2/3", "1/3", 0.2415]], "relaxed_in": "r²SCAN", "starting_structure": "a calculated one from the Materials Project"}, "ground_state": {"method": "r²SCAN", "program": "dft", "energy_above_hull_meV_per_atom": 0, "magnetic_order": "none"}, "notes_on_the_results": {"notes": ["The conductivity would be 43% higher without four-phonon scattering, and 2% lower in the relaxation-time approximation.", "Our own correction for the longest sound waves, which phono3py's mesh samples poorly, gives 9% of the conductivity.", "By the fitted force constants, the lowest optical mode at Γ is 86 cm⁻¹, moving the atoms mostly perpendicular to c, with 46% of its kinetic energy on Zn, 36% on Cu and 16% on P (10% on P1); and the lowest mode of the waves that double the cell, at A, is 40 cm⁻¹, moving the atoms mostly perpendicular to c, with 32% of its kinetic energy on Y, 26% on Cu, 21% on Zn and 21% on P (12% on P2). A mode can be low because its atoms are heavy, so these shares needn't show which atom is held most loosely.", "A separate calculation of its harmonic spectrum, by frozen waves, found no imaginary mode at its own wavevectors.", "The remaining notes are on the crystal's structure and ground state.", "In r²SCAN, a gap as narrow as this crystal's is often half the real one, or less."]}, "run_times": {"this_property": ["Drawing of randomly displaced supercells: 1 s on 4 vCPUs (Intel Xeon).", "r²SCAN single point, 170 runs: from 9 s (20 atoms, 63 k-points) to 38 s (30 atoms, 100 k-points) on 16 vCPUs, summing to 46 min.", "r²SCAN DFPT permittivity and Born charges with their ground state (5 atoms, 288 k-points, 1,944-point k-mesh for the density and further k-points of its own for the field's response): 2.7 min on 4 vCPUs (AMD EPYC).", "phono3py and FourPhonon, phonon Boltzmann transport with three-phonon scattering and randomly sampled four-phonon processes, after a fit of force constants to given forces (5 atoms, 2,601 three-phonon q-points): 3.2 min on 16 vCPUs (AMD EPYC).", "Together these used 13 vCPU-hours."]}}